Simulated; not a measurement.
{"formula": "YCo2Al9", "space_group": "P6/mmm", "property": "electric field gradients and quadrupole couplings", "method": {"name": "r²SCAN", "program": "dft", "known_error": "In our tests on 74 crystals, 83 quadrupole couplings of various elements lay typically 10% from the measured ones, and within 25% four times in five, though small ones can be far off."}, "notes": ["The gradients are for atoms at rest. Vzz is the tensor's principal value of largest size. A coupling is the size of eQVzz/h, for the isotope's tabulated quadrupole moment Q (Stone, IAEA, INDC(NDS)-0833, 2021). A site's number counts its element's sites in the structure's order.", "The remaining notes are on the crystal's structure and ground state.", "r²SCAN puts the magnetic metals Cr, Fe and Co too low in energy beside many of their compounds, so one that has been made can seem unstable, most of all where that element is among its competing phases."], "caution": "Some of these results are doubtful; see the notes after them.", "structure": {"cell": {"a": 7.787, "c": 3.814}, "sites": [["Y", "1a", 0, 0, 0], ["Co", "2c", "1/3", "2/3", 0], ["Al", "3f", 0.5, 0, 0], ["Al", "6m", 0.2116, 0.4232, 0.5]], "relaxed_in": "r²SCAN", "starting_structure": "a guess, made by putting other elements into a structure that a learned potential had relaxed, and scaling its cell"}, "values": {"sites": {"Y": {"Vzz_1e21_V_per_m2": -3.5, "asymmetry": 0.0}, "Co": {"Vzz_1e21_V_per_m2": -2.19, "asymmetry": 0.0, "isotope": "59Co", "quadrupole_coupling_size_MHz": 22.2, "highest_NQR_line_MHz": 4.77}, "Al1": {"Vzz_1e21_V_per_m2": -5.82, "asymmetry": 0.44, "Vzz_axis": "at right angles to c (towards a neighbouring Co)", "isotope": "27Al", "quadrupole_coupling_size_MHz": 20.6, "highest_NQR_line_MHz": 5.98}, "Al2": {"Vzz_1e21_V_per_m2": -0.87, "asymmetry": 0.79, "Vzz_axis": "along c", "isotope": "27Al", "quadrupole_coupling_size_MHz": 3.07, "highest_NQR_line_MHz": 0.842}}}, "ground_state": {"method": "r²SCAN", "program": "dft", "energy_above_hull_meV_per_atom": 61, "magnetic_order": "none"}, "notes_on_the_results": {"notes": ["By Löwdin's projections, Al1's p orbital along the axis of Vzz holds 0.87 electrons, and the two across it 0.65 each on average; Al2's p orbital along the axis of Vzz holds 0.77 electrons, and the two across it 0.75 each on average. These counts move charge from anions to cations, so they compare only between sites with like neighbours, and to about 0.03 electron. In our tests such counts followed large changes of a gradient, but not always those of about 10%.", "At Y and Co, a coarser mesh of k-points may change the gradient by up to a quarter, or by 0.04 × 10²¹ V/m² where it is small."]}, "run_times": {"this_property": ["r²SCAN single point with electric field gradients (12 atoms, 1,088 k-points): 6 s on 16 vCPUs (AMD EPYC).", "r²SCAN single point with electric field gradients (12 atoms, 637 k-points): 13 s on 4 vCPUs (AMD EPYC).", "r²SCAN single point (12 atoms, 637 k-points): 15 s on 4 vCPUs (AMD EPYC).", "Together these used 3.5 vCPU-minutes."]}}